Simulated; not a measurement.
{"subject": "Segregation of Zn in place of Ir to the Σ3 (112)[1-10] symmetric tilt boundary of IrAl (CsCl type)", "series": ["Guests in place of Ir at the Σ3 (112)[1-10] symmetric tilt boundary of IrAl (CsCl type), in which the guest changes", "Zn in place of Ir at the grain boundaries of IrAl (CsCl type), in which the boundary changes"], "method": "Plane-wave PAW r²SCAN, at a cutoff of 570 eV, with no spin–orbit coupling, zero-point energy or entropy. The periodic cell has 160 sites and one guest for every 0.88 nm² of the boundary, 9.9 Å from its images. Its size is fixed, and its second boundary, whose atoms are held, is 12.4 Å away. The learned potential PET-MAD proposed forms at the boundary from 30 starts. r²SCAN relaxed 3 of those forms, mostly the likeliest to be lowest. The perfect crystal, in a cell of 128 sites, was searched likewise. Throughout, the perfect crystal included, the guest replaces one Ir atom. It may prefer another sort of site, which isn't compared here. A guest beside a vacancy wasn't tried, and a large one may lie lower there. Relaxations ran to 0.015 eV/Å, looser than the program's default, on 4 k-points with a Gaussian smearing of 0.25 eV. Each energy is a single point on 27 k-points, at a smearing of 0.15 eV, with a search for lower electronic states, extrapolated to no smearing. In those the program solves a few k-points and interpolates to the rest, which isn't its default, and the search's trials take a coarser mesh. The other cells' meshes are about as dense. The other methods are such single points on r²SCAN's lowest structures, scaled to their own volume of IrAl: PBEsol (330 eV, lengths × 0.9984) and RPBE (330 eV, lengths × 1.0128). Neighbours are an element's atoms up to 1.25 times as far as its nearest. A segregation energy is a form's energy less that of the guest's lowest form in the perfect crystal, so a negative one means that the boundary binds it. Whether the guest would dissolve or precipitate isn't tested.", "known_errors": "In our tests on 6 cases in conducting compounds, twice the area moved the lowest segregation energy by 0.03 eV on average (3% of the mean size, and at most 0.05 eV), and the change in the work of separation by 0.02 eV on average (2% of the mean size, and at most 0.03 eV). Harder searches on other potentials found a form over 0.05 eV lower, in the bulk or at the boundary, in 1 of 20 random cases, and on the faces in 1 of 20. The wider cells were of NiAl, RuAl and TiN, the searches were in those, ZrN and TaN, and neither had a silicide or an antisite. Perfect IrAl is barely stable against vacancies, and in r²SCAN slightly unstable. ", "lab_check": "Too few measurements could be compared to pass or fail our segregation energies in conducting compounds. Against the only one, a loosely measured free energy in NiAl, r²SCAN bound the guest too strongly, by 438% of the measured size.", "clean_boundary": {"method": "r²SCAN", "crystal": "CsCl type", "sigma": 3, "disorientation_deg": 60.0, "energy_J_m2": 0.603, "excess_volume_A": 0.17, "work_of_separation_J_m2": 4.16, "roomiest_hole_radius_A": 1.9, "roomiest_hole_radius_in_the_bulk_A": 1.67, "repeat_in_coincidence_cells": 1, "found_by": "A search of 1,282 trials on interatomic potentials, ranked by the learned PET-MAD, varied the grains' slide, the boundary's number of atoms and its repeat, at the crystal's composition. r²SCAN relaxed the lowest candidates, and this is the lowest of those that ended soundly, or the simplest that ties with it."}, "in_the_perfect_crystal": [{"form": "in place of Ir", "r²SCAN": {"site_without_the_guest": {"neighbours": "8 Al at a mean 2.59 Å and 6 Ir at a mean 2.99 Å", "Voronoi_volume_A3": 13.4}, "guest_to_neighbours_A": {"Al": [2.59, 2.59, 2.59, 2.59, 2.59, 2.59, 2.59, 2.59], "Ir": [2.98, 2.98, 2.98, 2.98, 2.98, 2.99]}, "guest_Voronoi_volume_A3": 13.4, "largest_move_of_the_host_A": 0.01, "guest_Bader_charge_e": -0.27}}], "at_the_boundary": [{"form": "in place of Ir, 1.4 Å from the plane", "such_places_per_nm2": 9.11, "r²SCAN": {"site_without_the_guest": {"neighbours": "7 Al at a mean 2.59 Å and 6 Ir at a mean 2.95 Å", "Voronoi_volume_A3": 13.9}, "guest_to_neighbours_A": {"Ir": [2.57, 2.92, 2.92, 3.02, 3.08, 3.09], "Al": [2.61, 2.63, 2.63, 2.63, 2.66, 2.66, 2.66]}, "guest_Voronoi_volume_A3": 14.2, "largest_move_of_the_host_A": 0.09, "guest_Bader_charge_e": -0.11, "segregation_energy_eV": -0.87}}, {"form": "in place of Ir, 2.5 Å from the plane (the tightest site)", "such_places_per_nm2": 9.11, "r²SCAN": {"site_without_the_guest": {"neighbours": "8 Al at a mean 2.60 Å and 6 Ir at a mean 3.00 Å", "Voronoi_volume_A3": 13.5}, "guest_to_neighbours_A": {"Al": [2.57, 2.59, 2.6, 2.61, 2.61, 2.63, 2.65, 2.66], "Ir": [2.87, 2.87, 3.04, 3.05, 3.05, 3.06]}, "guest_Voronoi_volume_A3": 13.6, "largest_move_of_the_host_A": 0.06, "guest_Bader_charge_e": -0.17, "segregation_energy_eV": -0.06}}, {"form": "in place of Ir, on the plane (the roomiest site)", "such_places_per_nm2": 4.56, "r²SCAN": {"site_without_the_guest": {"neighbours": "8 Al at a mean 2.63 Å and 6 Ir at a mean 3.05 Å", "Voronoi_volume_A3": 14.2}, "guest_to_neighbours_A": {"Al": [2.52, 2.65, 2.65, 2.76, 2.77, 2.77, 2.78, 2.78], "Ir": [2.92, 2.92, 2.92, 2.92, 3.12, 3.13]}, "guest_Voronoi_volume_A3": 14.7, "largest_move_of_the_host_A": 0.09, "guest_Bader_charge_e": -0.16, "segregation_energy_eV": 0.35}}], "lowest_form": {"segregation_energy_eV": {"r²SCAN": -0.87, "PBEsol": -0.81, "RPBE": -0.8}, "agreement": "The methods agree on the sign. In r²SCAN, PBEsol and RPBE the boundary binds the guest. They span 0.07 eV, or 8% of the largest."}, "cohesion": {"method": "The cell is parted at a cut whose work is within 3% of the least that was found for the clean boundary, by 13 Å of vacuum, with a dipole correction, and relaxed. The change in the work of separation is the guest's energy on the faces less that in its lowest form at the boundary (Rice and Wang's measure), so a positive one strengthens it and a negative one embrittles it. This is ideal brittle parting, with no plasticity, and it matters only as far as the guest gathers there. r²SCAN relaxed 2 of the potential's forms on the faces.", "lab_check": "Too few measurements could be compared to pass or fail our changes to cohesion in conducting compounds. r²SCAN had the right sign for 0 of 2 guests that mechanical tests find to strengthen NiAl's boundaries, or for 2 of 2 with the guest left where the cut finds it. No other compound was checked.", "with_the_guest_in_its_lowest_form_on_or_just_under_either_face": {"form": "1.1 Å beyond the outermost plane of a face that ends in Al and Ir, with one Ir site left empty on the other face", "r²SCAN": {"site_without_the_guest": {"neighbours": "5 Al at a mean 2.51 Å and 3 Ir at a mean 2.92 Å"}, "guest_to_neighbours_A": {"Ir": [2.5, 2.5, 2.7], "Al": [2.62, 3.25, 3.25]}, "largest_move_of_the_host_A": 0.26, "guest_Bader_charge_e": 0.35, "change_in_work_function_eV": -0.13, "segregation_energy_eV": -2.43}, "change_in_work_of_separation_eV_per_guest": {"r²SCAN": -1.56, "PBEsol": -1.62, "RPBE": -1.48}, "at_this_coverage": {"r²SCAN": {"J_m2": -0.28, "percent_of_the_clean_work": -6.8}}, "agreement": "The methods agree on the sign. In r²SCAN, PBEsol and RPBE it lowers the work of separation of the boundary. They span 0.14 eV, or 9% of the largest."}, "with_the_guest_left_where_that_cut_finds_it": "the same form"}, "structure": {"about": "The lowest form at the boundary, relaxed in r²SCAN, in Å, from the guest outwards. The boundary is normal to z.", "cell": [[8.467, 5.185, 0.0], [-8.467, 5.185, 0.0], [0.0, 0.0, 24.784]], "atoms": "Zn 0.00 0.00 0.00; Ir 0.00 0.05 2.57; Al 0.00 -0.80 -2.48; Al 0.00 -2.63 -0.08; Al 2.13 0.95 -1.22; Al -2.13 0.95 -1.22; Al 0.00 2.66 -0.05; Al 2.17 -0.82 1.30; Al -2.18 -0.82 1.30; Ir 2.08 -1.64 -1.23; Ir -2.08 -1.64 -1.23; Ir 0.00 1.78 -2.44; Ir 2.16 1.80 1.27; Ir -2.18 1.80 1.27; Al 0.00 -2.52 2.59; Al 0.00 2.64 2.60; Ir 2.10 -3.42 1.27; Ir -2.12 -3.42 1.27; Ir 0.00 -3.39 -2.51; Ir 4.23 0.06 -0.10; Ir -4.23 0.06 -0.10; Ir 2.11 0.07 -3.70; Ir -2.11 0.07 -3.70; Ir 2.12 3.52 -1.25; Ir -2.12 3.52 -1.25; Al 2.10 0.96 3.74; Al -2.11 0.96 3.74; Ir 2.11 -1.64 3.79; Ir -2.12 -1.64 3.79; Al 4.22 -2.54 -0.07; Al -4.22 -2.54 -0.07; Al 2.12 -2.51 -3.69; Al -2.12 -2.51 -3.69; Al 4.23 -0.80 -2.47; Al -4.23 -0.80 -2.47; Al 0.00 0.95 -4.91; Ir 4.24 0.09 2.65; Ir -4.25 0.09 2.65; Al 2.11 2.67 -3.69; Al -2.11 2.67 -3.69; Al 0.00 4.38 -2.48; Al 0.00 -0.76 5.00; Ir 0.00 -5.15 -0.10; Ir 0.00 -1.65 -4.93; Ir 4.23 1.80 -2.51; Ir -4.24 1.80 -2.51; Ir 0.00 1.82 5.04; Al 4.23 -2.52 2.61; Al -4.23 -2.52 2.61; Ir -2.12 3.54 3.80; Ir 2.11 3.54 3.80; Ir 0.00 -5.11 2.64; Ir 0.00 3.53 -4.92; Ir 0.00 -3.36 5.05; Al 0.00 -4.24 -4.93; Al 6.34 -0.82 1.28; Al -6.34 -0.82 1.28; Al 6.34 0.94 -1.22; Al -6.35 0.94 -1.22; Al 2.11 -0.78 -6.15; Al -2.12 -0.78 -6.15; Al 4.23 0.94 -4.92; Al -4.23 0.94 -4.92; Ir 2.11 0.10 6.24; Ir -2.12 0.10 6.24; Al 4.24 -0.77 5.02; Al -4.24 -0.77 5.02; Al 0.00 4.42 5.02; Ir 4.23 -1.65 -4.92; Ir -4.24 -1.65 -4.92; Ir 2.11 1.81 -6.14; Ir -2.12 1.81 -6.14; Ir 4.23 1.83 5.05; Ir -4.24 1.83 5.05; Al 2.12 -2.49 6.24; Al -2.12 -2.49 6.24; Al 2.11 2.69 6.23; Al -2.12 2.69 6.23; Ir 2.12 -3.37 -6.14; Ir -2.12 -3.37 -6.14; Ir 0.00 0.09 -7.34; Ir 6.35 0.07 -3.71; Ir -6.35 0.07 -3.71; Al 6.36 0.96 3.77; Al -6.36 0.96 3.77; Al 0.00 0.96 7.46; Ir 0.00 -1.63 7.46; Al 0.00 -2.50 -7.38; Al 0.00 2.69 -7.37; Ir 0.00 3.56 7.47; Ir 4.23 0.09 -7.34; Ir -4.23 0.09 -7.34; Al 0.00 -4.22 7.47; Al 4.23 0.96 7.47; Al -4.23 0.96 7.47; Ir 4.23 -1.63 7.47; Ir -4.24 -1.63 7.47; Al 4.23 -2.50 -7.37; Al -4.24 -2.50 -7.37; Al 6.35 -0.78 -6.15; Al -6.35 -0.78 -6.15; Ir 6.35 0.10 6.25; Ir -6.35 0.10 6.25; Al 2.11 0.96 -8.63; Al -2.12 0.96 -8.63; Ir 0.00 -5.09 -7.34; Al 2.11 -0.76 8.69; Al -2.12 -0.76 8.69; Ir 2.11 -1.62 -8.60; Ir -2.12 -1.62 -8.60; Ir 2.11 1.83 8.68; Ir -2.12 1.83 8.68; Ir 2.11 3.56 -8.59; Ir -2.12 3.56 -8.59; Ir 2.11 -3.35 8.69; Ir -2.12 -3.35 8.69; Al 0.00 -0.74 -9.79; Ir 0.00 0.10 9.88; Ir 0.00 1.84 -9.75; Al 0.00 -2.49 9.92; Al 0.00 2.70 9.92; Ir 0.00 -3.34 -9.75; Al 4.23 -0.74 -9.79; Al -4.24 -0.74 -9.79; Al 0.00 4.45 -9.79; Ir 4.23 0.10 9.89; Al 6.35 0.96 -8.63; Ir -4.24 0.10 9.89; Al -6.35 0.96 -8.63; Ir 4.23 1.84 -9.75; Ir -4.24 1.84 -9.75; Al 6.35 -0.76 8.70; Al -6.35 -0.76 8.70; Al 4.23 -2.49 9.92; Al -4.24 -2.49 9.92; Ir 0.00 -5.08 9.89; Ir 2.11 0.14 -11.12; Ir -2.12 0.14 -11.12; Al 2.11 0.97 11.17; Al -2.12 0.97 11.17; Ir 2.11 -1.62 11.14; Ir -2.12 -1.62 11.14; Al 2.11 -2.45 -11.12; Al -2.12 -2.45 -11.12; Al 2.11 2.74 -11.12; Al -2.12 2.74 -11.12; Ir 2.11 3.57 11.14; Ir -2.12 3.57 11.14; Al 0.00 -0.74 12.33; Ir 0.00 1.84 12.30; Ir 0.00 -3.34 12.30; Ir 6.35 0.14 -11.12; Ir -6.35 0.14 -11.12; Al 6.35 0.97 11.17; Al -6.35 0.97 11.17; Al 4.23 -0.74 12.33; Al -4.24 -0.74 12.33; Al 0.00 4.45 12.33; Ir 4.23 1.84 12.30; Ir -4.24 1.84 12.30"}, "run_times": ["relaxations with the learned potential PET-MAD, which propose the guest's sites, 3 runs (128 to 160 atoms): 38 to 133 s each on 16 vCPUs (AMD EPYC, Intel Xeon).", "r²SCAN relaxation, 7 runs (128 to 160 atoms): 124 to 303 s each on 8 vCPUs (AMD EPYC, AMD EPYC 9755, Intel Xeon).", "r²SCAN single point, with a search for lower electronic states, in the DFT code (128 atoms): 34 s on one H200.", "r²SCAN single point, with a search for lower electronic states, in the DFT code (128 atoms): 496 s on 16 vCPUs (AMD EPYC).", "PBEsol stresses of the perfect crystal, for its lattice, in the DFT code (2 atoms): 8 s on 16 vCPUs (AMD EPYC).", "PBEsol single point, with a search for lower electronic states, in the DFT code (128 atoms): 132 s on 16 vCPUs (Intel Xeon).", "PBEsol single point, with a search for lower electronic states, in the DFT code, 3 runs (128 to 160 atoms): 16 to 24 s each on one H200.", "RPBE stresses of the perfect crystal, for its lattice, in the DFT code (2 atoms): 8 s on 16 vCPUs (AMD EPYC).", "RPBE single point, with a search for lower electronic states, in the DFT code (128 atoms): 69 s on 16 vCPUs (Intel Xeon).", "RPBE single point, with a search for lower electronic states, in the DFT code, 3 runs (128 to 160 atoms): 19 to 29 s each on one H200.", "r²SCAN single point, with a search for lower electronic states, in the DFT code, 6 runs (160 atoms): 47 to 74 s each on one H100.", "PBEsol single point, with a search for lower electronic states, in the DFT code, 2 runs (160 atoms): 18 to 26 s each on one H100.", "RPBE single point, with a search for lower electronic states, in the DFT code, 2 runs (160 atoms): 20 to 26 s each on one H100.", "r²SCAN relaxation (160 atoms): 16 s on one H200.", "r²SCAN relaxation, 3 runs (160 atoms): 16 to 21 s each on one H100."]}